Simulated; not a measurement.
{"formula": "UPt2Si2", "space_group": "P4/nmm", "property": "magnetic ground state among collinear orders", "method": {"name": "r²SCAN", "program": "dft", "known_error": "On compounds of Ce, Yb and the actinides in our tests, it told rightly whether a magnet has a net moment or is an antiferromagnet in 29 of 41, and gave moments to 30 of 43 that have no magnetic order."}, "notes": ["The moments are spins alone, and a site's is that within a sphere whose radius is about 0.4 of its atom's shortest bond.", "The values with spin–orbit coupling rest on a further run, with no atom moved and the spins started along c. All the others leave it out.", "A partly filled 5f shell has several states in r²SCAN, and a calculation can end in one that is up to 0.1 eV per atom above the lowest, with another gap and another ranking of the magnetic orders. In our tests, r²SCAN's volumes for metals with moments on uranium ran from 4% too small to 7% too large.", "The moments on uranium are the spins alone, without the orbital moment, which opposes the spin and is usually as large or larger. The real moments on uranium, and their order, may be quite different, and in many such metals they vanish.", "The fillings of the 5f orbitals in these states weren't compared, so some of the difference between them may not be a coupling of the spins.", "DFT can miss strong correlation in the 5f bands of uranium, so the real states at the Fermi level may be quite different.", "r²SCAN can give a metal moments that are too large, or that the real one lacks, and can choose the wrong order."], "caution": "Some of these results are doubtful; see the notes after them.", "values": {"magnetic_order": "antiferromagnetic", "kind_of_order_is_decided_in_this_method": true, "net_moment_μB_per_formula_unit": 0.0, "site_moments_μB": {"U": [2.45, -2.45]}, "with_spin_orbit": {"sizes_of_spin_moments_μB": {"U": 2.25}}, "without_it_on_the_same_k_points": {"sizes_of_spin_moments_μB": {"U": 2.44}}, "list_of_orders": [{"order": "the ground state's order (spins opposed in all of the U–U pairs at 4.27 Å, half at 5.64 Å and half at 5.73 Å)", "energy_meV_per_magnetic_atom": -74}, {"order": "spins opposed in none of the U–U pairs at 4.27 Å, all at 5.64 Å and all at 5.73 Å", "energy_meV_per_magnetic_atom": -57}, {"order": "spins opposed in half of the U–U pairs at 4.27 Å, half at 5.64 Å and half at 5.73 Å", "energy_meV_per_magnetic_atom": -37}, {"order": "spins opposed in none of the U–U pairs at 4.27 Å, none at 5.64 Å and all at 5.73 Å", "energy_meV_per_magnetic_atom": -33}, {"order": "parallel spins", "energy_meV_per_magnetic_atom": 0}]}, "structure": {"origin_choice": 2, "cell": {"a": 4.268, "c": 9.619}, "sites": [["U", "2c", 0.25, 0.25, 0.2535], ["Pt", "2a", 0.75, 0.25, 0], ["Pt", "2c", 0.25, 0.25, 0.62], ["Si", "2b", 0.75, 0.25, 0.5], ["Si", "2c", 0.25, 0.25, 0.8686]], "relaxed_in": "r²SCAN", "starting_structure": "a measured one from the Crystallography Open Database"}, "measured": ["The measured magnetic order is antiferromagnetic, k = 0, modulated by k = (0.42, 0, 0), at 2.3 K, by neutron diffraction, on a single crystal (Kon et al., arXiv:2312.12718, 2023).", "The measured ordered moment of its U atoms is 1.93 μB, the component along c, beside a modulation of 0.72 μB, at 2.3 K, by neutron diffraction, on a single crystal (Kon et al., arXiv:2312.12718, 2023). In U the orbital moment opposes the spin and is often the larger, so the measured moment can't be compared with a calculated spin, and any nearness of the two is chance.", "A real order can be non-collinear, or repeat over a longer distance than any of the few arrangements that are calculated.", "An ordered moment that is measured by neutrons includes the orbital part, and in an antiferromagnet is lowered by zero-point fluctuations of the spins, while a calculated one is the spin within a sphere."], "ground_state": {"method": "r²SCAN", "program": "dft", "energy_above_hull_meV_per_atom": 0}, "notes_on_the_results": {"notes": ["By their coarse meshes of k-points, the list's energies can be several meV off.", "Spins are opposed in all of the U–U pairs at 4.27 Å and in half at 5.62 Å. The spins form alternating (110) layers, 3.0 Å apart.", "This is the lowest state found from seven collinear starts. The list's distances and energies, per U, are from rougher runs with fewer k-points, on the structure relaxed from parallel spins. With the two compared states relaxed and with the full k-points, this state lies 83 meV per U below parallel spins. The list leaves out further states, from −9.6 up.", "In its magnetic order, a distortion strains the crystal by up to 0.3%, which is averaged out in the structure that is given."]}}